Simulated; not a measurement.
{"formula": "Sr3La3Sn4", "space_group": "Amm2", "property": "magnetic moments under pressure", "method": {"name": "r²SCAN, from cells of slightly less and more volume with the shape and atoms relaxed, at 0 K", "program": "dft", "known_error": "In our tests of r²SCAN on three strongly magnetic metals, the net moment's fall with pressure was within 12% of the measured one in two of them, but three times too small in YFe₂, and in 29 crystals whose d ln m/d ln V was 1 or more, another meta-GGA found no magnetic order in half, and typically differed by a factor of two in the rest."}, "notes": ["The values leave out spin–orbit coupling.", "The remaining notes are on the crystal's structure and ground state.", "r²SCAN can give a metal moments that are too large, or that the real one lacks, and can choose the wrong order."], "caution": "The crystal's structure or ground state is in some doubt; see the notes after the results.", "structure": {"cell": {"a": 4.801, "b": 12.004, "c": 12.173}, "sites": [["Sr", "2a", 0, 0, 0], ["Sr", "4e", 0.5, 0.2482, 0.0766], ["La", "2a", 0, 0, 0.6572], ["La", "4d", 0, 0.1724, 0.3289], ["Sn", "2b", 0.5, 0, 0.2145], ["Sn", "2b", 0.5, 0, 0.452], ["Sn", "4e", 0.5, 0.1228, 0.8221]], "relaxed_in": "r²SCAN", "starting_structure": "a calculated one from the Alexandria database"}, "values": {"log_moment_slope_with_log_volume": 1.1, "hydrostatic_bulk_modulus_GPa": 42.1}, "ground_state": {"method": "r²SCAN", "program": "dft", "energy_above_hull_meV_per_atom": 60, "magnetic_order": "ferromagnetic", "kind_of_order_is_decided_in_this_method": false}, "notes_on_the_results": {"notes": ["With 2% less and more volume (steps of 0.02 in ln V), and the shape and atoms relaxed, in the same magnetic order, the pressure changes by +0.88 and −0.81 GPa, which is a bulk modulus of 42.1 GPa. Each 1% of volume changes a by 0.36%, b by 0.30% and c by 0.34%.", "The integral of the spin density's size, which is 0.16 μB per atom, changes by −2.27% when squeezed and by +2.12% when stretched, so d ln m/d ln V is 1.10. The net moment changes by −0.013 and +0.013 μB per formula unit.", "The remaining notes are on the crystal's structure and ground state.", "The magnetic order is undecided, since the lowest states are too close to rank with confidence.", "In its magnetic order, a distortion shifts atoms by up to 0.05 Å, which is averaged out in the structure that is given."]}, "run_times": {"this_property": ["r²SCAN relaxation in a fixed cell, 7 runs (10 atoms, 250 k-points, spin-polarised): from 70 s to 4.1 min (both of those: 3 steps) on 16 vCPUs, summing to 16 min."]}}